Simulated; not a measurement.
{"material": "amorphous SiO₂/largely crystalline HfO₂ with an oxide layer of 50% Nb and 50% Zr, at 10.9×10¹⁴ cations/cm²", "family": "thinner and thicker dipole layers between amorphous silica and largely crystalline hafnia", "design": {"dopant": "Zr", "codopant": "Nb", "share": 50, "cations": 12}, "added_cations_1e14_per_cm2": {"Nb": 5.44, "Zr": 5.44}, "method": "Learned potentials made this structure. NEP89 quenched the two films, and PET-MAD relaxed them, and then, with every mass set to 25 u, melted the middle of the stack at 5000 K, held it at 3200 K for 4.5 ps, cooled it to 1400 K in 9 ps and then to 100 K, and relaxed it. r²SCAN at 500 eV (PAW, Γ point, dipole correction) then relaxed it for up to 12 steps, towards 0.12 eV/Å. Atoms tagged 0 stayed where the potentials put them, and those tagged 2 moved as one body. The undoped stacks' and crystalline oxides' values were calculated beforehand in the DFT code, with the same PAW files. A threshold shift is the vacuum step of a blank, which is the same stack with a layer of HfO₂, less this stack's. The blank's layer has as many cations as this one. What HSE06 adds to the blank is taken from a blank with eight. No cell was tested for whether bonds still join the silica to the hafnia.", "check_against_measurements": "At this dose the method failed its check. With La, Al and Y, mean shifts from the blank were 0.37 V off, where predicting no shift gives 0.29, though the three came out in the measured order. From the stack with no layer, which wasn't the check's zero, they were 0.20 V off. The measured values were interpolated or scaled from other doses, and the other elements and quantities are unchecked at this one. No measured shift was compared for Nb. No measured shift was compared for Zr.", "limits": "There is no silicon channel, gate metal or fixed charge, and the layer was put at the interface by hand. The potentials have no explicit long-range electrostatics. PET-MAD's energies favour large dipoles more than r²SCAN's do, so it probably exaggerates differences between layers. The slab's free faces can set its gap. The melt's height is fixed by an assumed volume for each oxide, which the added thickness mostly repeats.", "note": "This is one small glass. Its step scatters from glass to glass by 0.6 to 1.2 V, depending on the layer, so only the mean of many is a prediction. A state's shares are as the DFT code divides it among the atoms, and another division would give other shares.", "zero_of_the_shifts": "The blank only adds HfO₂ to HfO₂, which should shift nothing, yet its vacuum step lies 0.41 ± 0.05 V from that of the stack with no layer, for an unknown cause. So the zero of these shifts is unsure by about that much, and those from the blank were mostly more negative than the measured ones. This layer's mean shift is negative from the blank and positive from the stack with no layer, so the calculation doesn't show which way it moves a threshold.", "threshold_shift_of_all_cells_V": {"mean": -0.252, "standard_error": 0.07, "cells": 127, "mean_from_the_stack_with_no_layer": 0.148}, "r2SCAN": {"vacuum_step_hafnia_less_silica_eV": -1.276, "slab_gap_eV": 3.636, "highest_filled_state_shares": {"Si": 0.0, "O": 0.95, "Hf": 0.03, "Nb": 0.01, "Zr": 0.01}, "lowest_empty_state_shares": {"Si": 0.0, "O": 0.32, "Hf": 0.06, "Nb": 0.59, "Zr": 0.03}, "threshold_shift_V": -0.521, "largest_force_left_eV_per_angstrom": 0.058, "dopants": {"Nb": {"effective_coordination_number": 4.81, "oxygen_bond_angstrom": 1.928, "share_of_its_oxygens_on_Si": 0.07, "share_of_its_oxygens_on_Hf": 0.52}, "Zr": {"effective_coordination_number": 5.26, "oxygen_bond_angstrom": 2.067, "share_of_its_oxygens_on_Si": 0.17, "share_of_its_oxygens_on_Hf": 0.52}}, "Si_O_Si_bridges": 45, "oxygens_on_one_Si": 6, "O_O_bonds": 0}, "structure_from_the_learned_potentials": {"cell_angstrom": [10.5, 10.5, 32.0], "elements": "Si O Si O O O O Si Si Si O Si Si O O O O O Si O O O Si Si O O Si O O Si Si O Si O O O O O Si O O Si O O O O O Si Si O O O O Si Si O O O O O O Si Si O O O O Si O Si O O O Hf Hf O Hf Hf O Hf Hf O O O O O O O O O Hf Hf Hf O O O O O O O Hf Hf Hf Hf O O O O Hf O O O Hf O O Hf O O O O O Hf O O O O O Hf O O O O Hf O Hf Hf Hf Hf O O O O O Hf O O Nb Zr O Nb Zr O O Zr Nb O O O O O Zr Nb Zr O O O O Nb O O O O Zr Nb O O O O O O O O O", "tags": "111110010000110110011101010101100001001110000101001011000001110010111011222111211211211111222111121211121212111112122212112122121112111112111221111111111111111111111111111111111111111", "positions_angstrom": [[6.336, 6.705, 10.104], [9.243, 1.739, 21.601], [1.807, 4.26, 10.993], [3.323, 1.277, 12.49], [7.022, 0.615, 9.796], [4.228, 0.771, 6.437], [3.615, 0.023, 8.792], [10.101, 6.088, 10.527], [8.544, 1.323, 6.553], [1.654, 8.799, 7.057], [7.317, 7.693, 6.534], [6.32, 3.353, 6.589], [7.604, 4.334, 11.296], [7.563, 3.781, 12.828], [10.498, 6.438, 8.978], [6.487, 5.478, 11.144], [8.995, 4.934, 10.725], [3.289, 8.769, 6.888], [4.272, 9.977, 7.406], [6.633, 8.06, 10.971], [0.596, 0.696, 12.677], [0.492, 1.156, 19.707], [1.027, 1.058, 6.268], [6.324, 2.078, 9.577], [3.034, 5.487, 8.454], [4.909, 1.962, 10.388], [7.544, 6.204, 7.177], [9.64, 7.413, 11.323], [8.376, 9.32, 8.417], [4.774, 1.097, 11.77], [7.294, 2.253, 13.334], [3.107, 3.1, 7.563], [0.102, 6.146, 7.398], [7.594, 2.522, 6.004], [7.888, 10.376, 6.137], [8.555, 1.427, 12.757], [9.104, 5.886, 6.87], [1.35, 9.315, 8.599], [1.823, 1.446, 11.928], [9.534, 0.175, 10.578], [0.845, 5.509, 11.431], [2.081, 4.222, 8.098], [1.308, 1.248, 7.874], [0.946, 4.78, 7.091], [2.177, 1.953, 5.49], [1.542, 3.036, 11.973], [8.712, 1.345, 8.197], [5.579, 8.677, 12.088], [7.343, 9.203, 7.137], [6.665, 4.953, 6.596], [5.896, 1.666, 12.777], [1.139, 9.95, 6.01], [4.948, 10.029, 11.475], [3.381, 6.222, 9.863], [8.544, 0.18, 9.321], [5.803, 9.532, 7.529], [6.145, 2.661, 8.067], [0.892, 7.412, 6.749], [7.179, 6.339, 8.756], [4.357, 1.048, 15.776], [1.395, 3.76, 9.5], [9.575, 0.325, 12.219], [2.012, 0.276, 8.985], [4.918, 3.121, 5.752], [3.28, 4.962, 10.966], [10.025, 1.533, 5.908], [1.778, 0.849, 10.434], [9.477, 7.846, 12.886], [7.308, 3.099, 10.327], [3.613, 2.255, 6.263], [4.83, 6.823, 9.589], [4.426, 7.595, 12.398], [2.119, 9.605, 24.661], [9.125, 7.934, 25.791], [0.386, 5.497, 24.183], [2.14, 9.682, 20.904], [9.137, 2.618, 23.565], [3.707, 0.041, 17.716], [9.135, 4.508, 24.688], [3.952, 5.41, 20.186], [5.665, 7.936, 22.114], [7.376, 6.689, 25.919], [0.37, 3.567, 19.013], [7.35, 1.051, 23.352], [5.624, 1.542, 25.366], [7.12, 2.08, 14.946], [7.415, 8.851, 22.536], [3.833, 6.262, 22.115], [8.87, 7.737, 16.346], [7.341, 6.243, 22.249], [3.866, 0.206, 25.198], [7.368, 0.206, 25.21], [5.623, 7.942, 25.785], [3.86, 8.832, 22.468], [3.868, 3.604, 23.183], [5.679, 9.821, 21.025], [2.219, 1.771, 21.549], [3.878, 9.128, 26.501], [1.533, 7.257, 16.254], [9.126, 1.538, 25.381], [0.423, 0.18, 21.495], [1.723, 7.921, 18.208], [3.857, 0.206, 21.477], [3.886, 5.5, 24.181], [2.212, 9.598, 16.766], [2.125, 1.542, 25.363], [0.135, 6.209, 18.314], [2.114, 7.035, 23.984], [7.411, 5.533, 20.267], [3.88, 1.034, 23.376], [4.712, 6.063, 18.365], [4.007, 0.985, 19.557], [2.133, 2.608, 23.558], [5.636, 4.514, 24.678], [7.319, 1.551, 19.903], [0.365, 0.204, 25.208], [5.616, 7.034, 23.979], [3.876, 6.687, 25.922], [9.146, 9.748, 20.982], [0.371, 9.124, 26.51], [9.151, 6.788, 20.43], [5.788, 7.962, 18.276], [7.365, 9.127, 26.51], [5.036, 3.876, 15.98], [2.135, 4.512, 24.68], [0.376, 6.683, 25.928], [7.39, 3.572, 23.162], [7.391, 5.498, 24.181], [0.381, 3.57, 23.142], [7.95, 4.804, 16.408], [3.698, 8.635, 18.594], [5.625, 9.607, 24.649], [7.453, 0.234, 21.493], [0.42, 8.776, 22.464], [0.274, 5.361, 20.209], [9.141, 7.855, 22.073], [5.614, 2.65, 23.583], [2.122, 7.937, 25.79], [5.81, 7.157, 20.276], [9.003, 1.036, 17.864], [0.436, 1.014, 23.376], [9.129, 7.031, 23.983], [9.119, 9.601, 24.664], [2.146, 7.783, 21.992], [5.622, 4.426, 20.859], [7.618, 10.034, 15.874], [9.176, 6.06, 17.016], [7.181, 8.192, 15.013], [10.286, 9.848, 15.622], [9.052, 9.751, 17.444], [3.323, 2.928, 16.149], [2.552, 4.773, 16.853], [5.447, 9.722, 17.124], [2.48, 7.438, 12.55], [1.628, 5.202, 15.322], [7.526, 6.377, 18.379], [0.428, 7.67, 13.618], [8.984, 4.244, 20.455], [0.484, 6.155, 22.184], [2.161, 4.439, 20.54], [6.084, 5.041, 17.139], [5.655, 2.644, 19.765], [2.1, 2.567, 19.57], [6.226, 9.042, 13.529], [2.458, 9.131, 13.788], [7.622, 9.065, 18.421], [2.576, 6.002, 13.917], [6.222, 0.942, 16.208], [6.817, 3.941, 18.821], [5.434, 1.921, 21.569], [2.517, 1.814, 17.622], [9.132, 9.429, 12.868], [9.307, 2.299, 19.563], [1.271, 8.886, 15.201], [10.283, 5.32, 15.608], [6.06, 7.118, 16.338], [2.04, 6.954, 20.043], [8.293, 7.146, 13.715], [2.453, 7.376, 10.51], [4.022, 3.526, 19.128], [5.926, 1.789, 17.769], [1.984, 3.418, 14.779], [0.094, 9.022, 18.342]]}, "structure_after_r2SCAN": {"cell_angstrom": [10.5, 10.5, 32.0], "elements": "Si O Si O O O O Si Si Si O Si Si O O O O O Si O O O Si Si O O Si O O Si Si O Si O O O O O Si O O Si O O O O O Si Si O O O O Si Si O O O O O O Si Si O O O O Si O Si O O O Hf Hf O Hf Hf O Hf Hf O O O O O O O O O Hf Hf Hf O O O O O O O Hf Hf Hf Hf O O O O Hf O O O Hf O O Hf O O O O O Hf O O O O O Hf O O O O Hf O Hf Hf Hf Hf O O O O O Hf O O Nb Zr O Nb Zr O O Zr Nb O O O O O Zr Nb Zr O O O O Nb O O O O Zr Nb O O O O O O O O O", "tags": "111110010000110110011101010101100001001110000101001011000001110010111011222111211211211111222111121211121212111112122212112122121112111112111221111111111111111111111111111111111111111", "positions_angstrom": [[6.374, 6.719, 10.113], [9.796, 1.316, 21.466], [1.867, 4.273, 10.982], [3.382, 1.23, 12.481], [7.053, 0.645, 9.828], [4.228, 0.771, 6.437], [3.615, 0.023, 8.792], [10.149, 6.1, 10.524], [8.544, 1.323, 6.553], [1.654, 8.799, 7.057], [7.317, 7.693, 6.534], [6.32, 3.353, 6.589], [7.641, 4.363, 11.302], [7.656, 3.781, 12.824], [10.498, 6.438, 8.978], [6.517, 5.504, 11.173], [9.028, 4.973, 10.744], [3.289, 8.769, 6.888], [4.272, 9.977, 7.406], [6.73, 8.074, 10.95], [0.654, 0.723, 12.649], [1.033, 0.773, 19.572], [1.027, 1.058, 6.268], [6.35, 2.104, 9.584], [3.034, 5.487, 8.454], [4.949, 1.963, 10.414], [7.544, 6.204, 7.177], [9.765, 7.466, 11.273], [8.376, 9.32, 8.417], [4.854, 1.104, 11.805], [7.415, 2.232, 13.264], [3.107, 3.1, 7.563], [0.102, 6.146, 7.398], [7.594, 2.522, 6.004], [7.888, 10.376, 6.137], [8.589, 1.4, 12.544], [9.104, 5.886, 6.87], [1.35, 9.315, 8.599], [1.894, 1.461, 11.92], [9.598, 0.098, 10.524], [0.899, 5.512, 11.415], [2.081, 4.222, 8.098], [1.308, 1.248, 7.874], [0.946, 4.78, 7.091], [2.177, 1.953, 5.49], [1.651, 3.057, 11.977], [8.712, 1.345, 8.197], [5.714, 8.656, 12.123], [7.343, 9.203, 7.137], [6.665, 4.953, 6.596], [5.943, 1.736, 12.818], [1.139, 9.95, 6.01], [5.114, 10.044, 11.569], [3.43, 6.243, 9.819], [8.544, 0.18, 9.321], [5.803, 9.532, 7.529], [6.145, 2.661, 8.067], [0.892, 7.412, 6.749], [7.179, 6.339, 8.756], [4.771, 0.753, 15.671], [1.426, 3.757, 9.508], [9.664, 0.292, 12.155], [2.012, 0.276, 8.985], [4.918, 3.121, 5.752], [3.328, 5.007, 10.948], [10.025, 1.533, 5.908], [1.811, 0.89, 10.421], [9.665, 7.837, 12.848], [7.324, 3.153, 10.306], [3.613, 2.255, 6.263], [4.879, 6.836, 9.564], [4.552, 7.563, 12.321], [2.682, 9.169, 24.5], [9.688, 7.498, 25.63], [0.949, 5.061, 24.022], [2.677, 9.26, 20.734], [9.701, 2.188, 23.42], [4.179, -0.302, 17.535], [9.697, 4.072, 24.528], [4.485, 4.987, 20.043], [6.215, 7.527, 21.967], [7.938, 6.253, 25.758], [0.912, 3.187, 18.879], [7.893, 0.619, 23.19], [6.186, 1.106, 25.205], [7.454, 1.894, 14.851], [7.969, 8.437, 22.388], [4.386, 5.844, 21.955], [9.28, 7.497, 16.193], [7.891, 5.822, 22.091], [4.429, -0.23, 25.037], [7.93, -0.23, 25.049], [6.185, 7.506, 25.624], [4.402, 8.416, 22.308], [4.43, 3.176, 23.032], [6.227, 9.412, 20.874], [2.776, 1.348, 21.413], [4.44, 8.692, 26.34], [1.925, 6.971, 16.122], [9.688, 1.102, 25.221], [0.975, -0.232, 21.342], [2.164, 7.57, 18.078], [4.4, -0.21, 21.316], [4.449, 5.064, 24.021], [2.607, 9.276, 16.734], [2.687, 1.106, 25.203], [0.601, 5.838, 18.138], [2.677, 6.599, 23.824], [7.953, 5.14, 20.114], [4.442, 0.598, 23.222], [5.219, 5.678, 18.249], [4.528, 0.591, 19.396], [2.697, 2.178, 23.412], [6.199, 4.078, 24.518], [7.855, 1.192, 19.808], [0.928, -0.232, 25.048], [6.179, 6.598, 23.818], [4.438, 6.251, 25.761], [9.702, 9.33, 20.827], [0.934, 8.688, 26.349], [9.693, 6.388, 20.281], [6.182, 7.612, 18.16], [7.928, 8.691, 26.349], [5.49, 3.52, 15.885], [2.698, 4.076, 24.519], [0.939, 6.247, 25.767], [7.952, 3.141, 23.008], [7.953, 5.062, 24.02], [0.943, 3.142, 22.992], [8.403, 4.558, 16.16], [4.198, 8.278, 18.441], [6.187, 9.171, 24.488], [8.011, -0.194, 21.336], [0.975, 8.367, 22.325], [0.814, 4.974, 20.028], [9.698, 7.442, 21.928], [6.176, 2.217, 23.431], [2.684, 7.501, 25.629], [6.365, 6.762, 20.124], [9.493, 0.703, 17.787], [0.994, 0.588, 23.224], [9.691, 6.595, 23.822], [9.682, 9.165, 24.503], [2.685, 7.366, 21.836], [6.172, 4.008, 20.705], [8.083, 9.821, 15.761], [9.596, 5.805, 16.864], [7.426, 8.008, 15.005], [10.676, 9.707, 15.607], [9.482, 9.428, 17.356], [3.737, 2.649, 16.038], [3.017, 4.495, 16.725], [5.867, 9.318, 16.811], [2.616, 7.327, 12.47], [2.043, 4.932, 15.201], [8.082, 5.995, 18.228], [0.63, 7.615, 13.54], [9.518, 3.857, 20.315], [1.03, 5.742, 22.023], [2.699, 4.036, 20.404], [6.59, 4.666, 17.001], [6.182, 2.243, 19.624], [2.632, 2.171, 19.449], [6.387, 8.907, 13.579], [2.7, 9.016, 13.751], [8.002, 8.736, 18.277], [2.806, 5.825, 13.75], [6.654, 0.644, 16.05], [7.35, 3.557, 18.646], [5.933, 1.512, 21.414], [2.988, 1.47, 17.496], [9.294, 9.415, 12.888], [9.848, 1.931, 19.448], [1.586, 8.664, 15.164], [10.723, 5.012, 15.463], [6.475, 6.751, 16.269], [2.538, 6.554, 19.873], [8.505, 7.055, 13.632], [2.506, 7.404, 10.448], [4.554, 3.135, 18.969], [6.425, 1.364, 17.68], [2.426, 3.156, 14.651], [0.502, 8.632, 18.224]]}, "run_times": ["melt and quench of 2 cells with the learned potential PET-MAD, 64 runs (183 atoms): 2,606 to 5,944 s each on 4 vCPUs (AMD EPYC, Intel Xeon).", "r²SCAN relaxation, 127 runs (183 atoms): 111 to 763 s each on 16 vCPUs (AMD EPYC, Intel Xeon).", "HSE06 single point, 4 runs (183 atoms): 611 to 882 s each on 16 vCPUs (AMD EPYC, Intel Xeon)."]}